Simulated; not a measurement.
{"formula": "Rb4Ce3ThS8", "space_group": "R-3m", "property": "electric field gradients and quadrupole couplings", "method": {"name": "r²SCAN+rVV10", "program": "dft", "known_error": "In our tests on 74 crystals, none a known magnet or with a U, 83 quadrupole couplings lay typically 10% from the measured ones, but small ones can be far off, and in four salts with nearly degenerate d orbitals Fe's Mössbauer splittings were mostly 1.6 to 3 times too large."}, "notes": ["The gradients are for atoms at rest. Vzz is the tensor's principal value of largest size. A coupling is the size of eQVzz/h, for the isotope's tabulated quadrupole moment Q (Stone, IAEA, INDC(NDS)-0833, 2021). A site's number counts its element's sites in the structure's order.", "Spin–orbit coupling is left out, which can move the gradients at and beside Ce and Th. In our tests it moved some heavy elements' by next to nothing, and Bi's in Bi₂Se₃ by over half.", "We haven't compared a gradient at Th with measurement, so the known error doesn't cover it.", "The remaining notes are on the crystal's structure and ground state.", "r²SCAN leaves the 4f electron of trivalent Ce at the Fermi level, which can make an insulator a metal. A partly filled 4f shell has several states in r²SCAN, and a calculation can end in one that is up to 0.1 eV per atom above the lowest.", "r²SCAN+rVV10 can give a metal moments that are too large, or that the real one lacks, and can choose the wrong order."], "caution": "Some of these results are doubtful; see the notes after them.", "values": {"sites": {"Rb1": {"Vzz_1e21_V_per_m2": -4.44, "asymmetry": 0.0, "Vzz_axis": "along c", "isotope": "87Rb", "quadrupole_coupling_size_MHz": 14.3, "highest_NQR_line_MHz": 7.16}, "Rb2": {"Vzz_1e21_V_per_m2": -5.23, "asymmetry": 0.16, "Vzz_axis": "along c", "isotope": "87Rb", "quadrupole_coupling_size_MHz": 16.9, "highest_NQR_line_MHz": 8.47}, "Ce": {"Vzz_1e21_V_per_m2": null}, "Th": {"Vzz_1e21_V_per_m2": 11.8, "asymmetry": 0.01, "isotope": "229Th", "quadrupole_coupling_size_MHz": 891, "highest_NQR_line_MHz": 267}, "S1": {"Vzz_1e21_V_per_m2": 0.33, "asymmetry": 0.14, "isotope": "33S", "quadrupole_coupling_size_MHz": 0.548, "highest_NQR_line_MHz": 0.275}, "S2": {"Vzz_1e21_V_per_m2": -0.19, "asymmetry": 0.53, "isotope": "33S", "quadrupole_coupling_size_MHz": 0.322, "highest_NQR_line_MHz": 0.168}}}, "structure": {"cell": {"a": 8.438, "c": 22.826}, "sites": [["Rb", "3a", 0, 0, 0], ["Rb", "9e", 0.5, 0, 0], ["Ce", "9d", 0.5, 0, 0.5], ["Th", "3b", 0, 0, 0.5], ["S", "6c", 0, 0, 0.2337], ["S", "18h", 0.1626, 0.8374, 0.567]], "relaxed_in": "r²SCAN+rVV10", "starting_structure": "a calculated one from the Alexandria database"}, "ground_state": {"method": "r²SCAN+rVV10", "program": "dft", "energy_above_hull_meV_per_atom": 17, "magnetic_order": "antiferromagnetic", "kind_of_order_is_decided_in_this_method": false}, "notes_on_the_results": {"notes": ["In 10²¹ V/m², Vzz comes out as +5.45 (asymmetry 0.38) at Ce. That isn't given as a value, since the f shell may be partly filled, and this calculation can't be relied on for which of its orbitals are filled.", "At Th, S1 and S2, a coarser mesh of k-points may change the gradient by up to a quarter, or by 0.04 × 10²¹ V/m² where it is small.", "The gradients are those of the magnetic state, whose order, uneven filling of the orbitals or slight distortion can give a site a gradient or an asymmetry that the structure's symmetry forbids. Where it makes a site's atoms differ, the largest is given. Vzz runs from +5.14 to +5.45 at Ce and from −0.19 to −0.17 at S2. An NQR line leaves out the hyperfine field of that order, which would split it.", "The remaining notes are on the crystal's structure and ground state.", "The magnetic order is undecided, since the states that were compared may fill their orbitals differently.", "The ground state's Fermi level lies about 0.3 eV above a gap of about 0.5 eV, with 4 electrons between them for every 64 atoms."]}, "run_times": {"this_property": ["r²SCAN+rVV10 single point with electric field gradients, 2 runs (64 atoms, spin-polarised): 17 min (36 k-points) and 74 min (72 k-points) on 16 vCPUs (Intel Xeon)."]}}